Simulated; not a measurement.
{"formula": "SrAg6O4", "space_group": "Pnna", "property": "Bader charges", "method": {"name": "r²SCAN, with Bader's analysis of the density", "program": "our DFT code", "known_error": "In our tests on over 100 crystals, our DFT code's and VASP's mean charges of an element differed by 0.01 e in the median, and by about 0.3 e at most, in perchlorates, where our DFT code's match a calculation with all the electrons."}, "notes": ["Sites are numbered by element in the order of the structure's list, and are given only where an element's atoms differ by 0.05 e or more.", "A Bader charge is not an oxidation state: in a salt it's usually smaller, and in an alloy it also counts how the atoms share the space.", "Our own script averages the atoms' charges, and gives any maximum of the density on a bond between two like atoms of a non-metal or metalloid to those atoms.", "The remaining notes are on the crystal's structure and ground state.", "r²SCAN puts Cu's and Ag's filled d levels too high, so such a compound's gap is typically 0.8 to 1.5 eV too narrow, and can close."], "values": {"mean_charges_e": {"Ag": 0.46, "Sr": 1.62, "O": -1.1}, "charges_of_unlike_sites_e": {"O1": -1.13, "O2": -1.07}, "mean_basin_volumes_Å3": {"Ag": 19.0, "Sr": 16.4, "O": 12.6}}, "structure": {"cell": {"a": 6.497, "b": 12.459, "c": 8.937}, "sites": [["Ag", "4a", 0, 0, 0], ["Ag", "4d", 0.0933, 0.25, 0.25], ["Ag", "8e", 0.076, 0.739, 0.4604], ["Ag", "8e", 0.2076, 0.1212, 0.7355], ["Sr", "4c", 0.25, 0, 0.382], ["O", "8e", 0.0457, 0.6199, 0.917], ["O", "8e", 0.0923, 0.6033, 0.3268]], "relaxed_in": "r²SCAN", "starting_structure": "a measured one from the Crystallography Open Database"}, "ground_state": {"method": "r²SCAN", "program": "our DFT code", "energy_above_hull_meV_per_atom": 2, "magnetic_order": "none"}, "run_times": {"this_property": ["Our DFT code, r²SCAN single point with Bader charges (44 atoms, 48 k-points): 38 s on 16 vCPUs (AMD EPYC)."]}}